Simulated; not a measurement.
{"formula": "TlSe", "space_group": "I4/mcm", "property": "sound speeds, the Debye temperature, and rough estimates of the thermal conductivity", "method": {"name": "Christoffel's equation for sound, starting from the crystal as relaxed in revTPSS", "program": "VASP 6.6.1", "run_in": "revTPSS", "by_quantity": ["Debye temperature, longitudinal speed of sound, transverse speed of sound: revTPSS, from the elastic constants"], "in_general": "The elastic constants, from strained cells in the ground state's own method, give the speeds and the Debye temperature. Cahill's model gives the conductivity of a glass, and Slack's formula a rough one for the crystal, with no scattering calculated and the anharmonicity guessed from Poisson's ratio. In our test on 51 measured crystals, with r²SCAN's elastic constants, Slack's was typically off by a factor of 2.6, either way. The ground state's own program gives the stresses. Our own scripts fit the elastic constants to them, and apply the published formulas."}, "values": {"longitudinal_sound_speed_of_a_polycrystal_in_km/s": 2.35, "shear_sound_speed_of_a_polycrystal_in_km/s": 1.34, "Debye_mean_of_the_sound_speeds_in_km/s": 1.48, "highest_sound_speed_in_any_direction_in_km/s": 2.82, "lowest_sound_speed_in_any_direction_in_km/s": 1.24, "acoustic_impedance_of_a_polycrystal_in_MRayl": 19.7, "Debye_temperature_from_the_elastic_constants_in_K": 145, "least_lattice_thermal_conductivity_at_300_K_by_Cahill's_model_in_W/(m_K)": 0.3, "lattice_thermal_conductivity_at_300_K_by_Slack's_formula_in_W/(m_K)": 1.4}, "structure": {"cell": {"a": 8.014, "c": 7.014}, "sites": [["Tl", "4a", 0, 0, 0.25], ["Tl", "4b", 0, 0.5, 0.25], ["Se", "8h", 0.1825, 0.6825, 0]], "relaxed_in": "revTPSS", "starting_structure": "a measured one from the Crystallography Open Database"}, "notes_on_the_results": {"notes": ["Sound, from the elastic constants by VASP's revTPSS: in a polycrystal 2.35 km/s lengthwise and 1.34 in shear, from a bulk modulus of 26.4 GPa, a shear modulus of 14.9 GPa and a density of 8.36 g/cm³. Its acoustic impedance is 19.7 MRayl.", "The three waves' speeds in km/s are 2.25, 1.30 and 1.24 along a; 2.82, 1.30 and 1.30 along c. Over all directions they range from 1.24 to 2.82.", "Debye temperature: 145 K, from a mean speed of 1.48 km/s, which is over the single crystal's directions and weights the slowest waves most.", "Cahill's model gives 0.30 W/(m K) at 300 K for the conductivity that its lattice would have as a glass, which is roughly the least that it could have.", "Slack's formula gives 1.4 W/(m K) at 300 K, for 8 atoms in the primitive cell and a Grüneisen parameter of 1.56, which is only guessed from Poisson's ratio, 0.26. No scattering of phonons was calculated."]}, "run_times": {"this_calculation": ["The learned potential PET-OMat, finite-difference Hessian to precondition DFT's relaxation, 4 runs (8 atoms): 10 to 11 s each on 4 vCPUs (AMD EPYC), summing to 43 s.", "VASP, revTPSS relaxation in a fixed cell for the elastic constants, 4 runs (8 atoms, 10×10×10 k-mesh): from 6.2 min (3 steps) to 22 min (4 steps) on 32 vCPUs, summing to 44 min.", "Together these used 24 vCPU-hours."]}}